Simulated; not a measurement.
{"formula": "Ba4ZrRu3O12", "space_group": "R-3m", "property": "a calculation that gave no result", "of": {"calculation": "the electrons' response", "settings": {"functional": "hse06"}}, "method": {"name": "the electrons' response in HSE06, for the crystal as relaxed in r²SCAN", "program": "dft"}, "notes": ["The remaining notes are on the crystal's structure and ground state.", "r²SCAN can choose the wrong magnetic order, or give one to a crystal that really has none."], "caution": "The crystal's structure or ground state is in some doubt; see the notes after the results.", "structure": {"cell": {"a": 5.809, "c": 28.891}, "sites": [["Ba", "6c", 0, 0, 0.129], ["Ba", "6c", 0, 0, 0.2865], ["Zr", "3a", 0, 0, 0], ["Ru", "3b", 0, 0, 0.5], ["Ru", "6c", 0, 0, 0.4127], ["O", "18h", 0.1553, 0.8447, 0.4556], ["O", "18h", 0.1633, 0.8367, 0.6256]], "relaxed_in": "r²SCAN", "starting_structure": "a calculated one from the Materials Project"}, "ground_state": {"method": "r²SCAN", "program": "dft", "energy_above_hull_meV_per_atom": 0, "magnetic_order": "antiferromagnetic", "kind_of_order_is_decided_in_this_method": false}, "notes_on_the_results": {"notes": ["The electrons, or their response, did not reach self-consistency.", "The remaining notes are on the crystal's structure and ground state.", "The magnetic order is undecided, since the states that were compared may fill their orbitals differently.", "Without a U, the gap in r²SCAN of a compound with moments on an open d shell can be several times too narrow.", "The ground state leaves out spin–orbit coupling, which is strong on Ru, and can change or remove the moments, and with them the order and any gap."]}, "run_times": {"this_calculation": ["HSE06 single point (40 atoms, 18 k-points, spin-polarised): 2.0 min on 16 vCPUs (AMD EPYC).", "HSE06 DFPT permittivity and Born charges with their ground state, stopped by an error, 2 runs (40 atoms, 18 k-points, spin-polarised): 20 to 26 min each on 32 vCPUs (AMD EPYC).", "Together these used 25 vCPU-hours."]}}